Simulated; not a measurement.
{"series": "the dangling bonds of one stack, in a stack of amorphous SiO₂ on monolayer MoS₂", "what_changes": "its site", "about": "These values are gathered from the members' own records, and the series may have further members that aren't given here. A pair of members is compared in the methods that have both. The methods disagree on it if two put it in opposite orders, each by more than any stated margin, and it's otherwise too close to tell if one is within that margin. Signs are counted likewise. A percentage is null where the mean size is within the margin. Agreement between methods doesn't show that they're right.", "quantities": [{"quantity": "the formation energy of charge −1, in eV, from the site with its H, with atoms exchanged with their elements and the Fermi level at the valence edge of monolayer MoS₂", "methods_and_checks": ["Plane-wave PAW DFT, with waves that fade out about a cutoff of 510 eV and end at 561, the one k-point (¼, ¼, ¼) and 0.01 eV of Gaussian smearing. The meta-GGA r²SCAN and the screened hybrid HSE06 each relaxed all the atoms, at a fixed lattice. In this stack r²SCAN has rVV10 and HSE06 has D3(BJ), and the others have no dispersion. In the model that corrects for periodic images, the sheet has its bulk crystal's permittivities over one layer's spacing, and a further 0.6 Å of vacuum, with smoothed edges, parts it from the insulator on each side. That width was fitted to the far atoms' potentials in 58 charged states of such stacks with glasses, and in five with h-BN. Each cell is a periodic stack of 200 to 350 atoms or so, and a charge's images are corrected for in a model of layered dielectrics. Each charge has the lowest form that a search found near that site with the charge kept at the defect. Where a level lies outside the stack's gap, one of its charges is only metastable, and may lie several eV over a form that gives its carrier to the bands. A layer's band edges are calculated apart, in the same functional on a k-mesh, and lined up by the potential at its inner atoms. They are the bulk material's, and lack a thin layer's confinement, though a monolayer's are those of the lone sheet. A crystal's have r²SCAN's shift from spin–orbit coupling, which nothing else has, and a glass's lie in the tails of its bands. Against 10 measured levels of dangling bonds at Si and SiC under SiO₂, HSE06 was 0.58 eV off on average (28% of the gap). That failed our check, as it did no better between like cases than predicting no change. On Si its +1/0 levels were on average 0.31 eV too low (28%), and its 0/−1 levels 0.13 eV too high (12%). On SiC those of a C adatom over a second-layer C, which may not be the measured centre, were 2.01 eV too high (62%). Against 46 measured levels of main-group defects in bulk crystals, placed in the middle of such stacks' channels, HSE06 gave a value for 43, and was 0.13 eV off on average (7% of the gap). That missed our marks, but beat predicting no change between like cases. Against 24 measured levels of transition metals placed likewise, HSE06 was 0.18 eV off on average (13% of the gap). That passed our check. Against 9 measured levels in insulators, which are less surely assigned, HSE06 gave a value for 7, and was 0.54 eV off on average (8% of the insulator's calculated gap), mostly too low. That missed our marks, but beat predicting no change between like cases. Against 36 measured valence offsets at insulators, HSE06 was 0.73 eV off on average (36% of their size), mostly too low. That missed our marks, but beat predicting no change between like cases. HSE06's isotropic hyperfine couplings were a median of 22% from 9 measured ones. That missed our marks, but beat predicting no change between like cases."], "members": [{"member": "a dangling bond on O, backed by one Si, 0.5 Å into the amorphous SiO₂ from interface 1, monolayer MoS₂ under amorphous SiO₂ (at H176)", "note": "In HSE06's charge +1 and 0 the whole sheet has slid along the film, as only so small a cell allows. That is in its energy. In HSE06's charge +1 and 0 the atoms that have moved or rebonded reach nearly or right across the cell, so that form may need its own periodic images. ", "HSE06": 3.69, "HISS": 3.87, "r²SCAN": 3.26}, {"member": "a dangling bond on O, backed by one Si, 1.5 Å into the amorphous SiO₂ from interface 1, monolayer MoS₂ under amorphous SiO₂ (at H177)", "HSE06": 3.21, "HISS": 3.45, "r²SCAN": 2.79}], "agreement": {"margin": 0.05, "all methods": {"on_each_member's_sign": {"agree": 2, "disagree": 0}, "on_each_pair's_order": {"agree": 1, "disagree": 0}}, "HISS against HSE06": {"on_each_member's_sign": {"agree": 2, "disagree": 0}, "on_each_pair's_order": {"agree": 1, "disagree": 0}, "mean_difference": 0.21, "mean_absolute_difference_as_percent_of_the_mean_size": 6.1, "mean_absolute_difference_in_changes_between_members_as_percent_of_their_mean_size": 12.5}, "r²SCAN against HSE06": {"on_each_member's_sign": {"agree": 2, "disagree": 0}, "on_each_pair's_order": {"agree": 1, "disagree": 0}, "mean_difference": -0.425, "mean_absolute_difference_as_percent_of_the_mean_size": 12.3, "mean_absolute_difference_in_changes_between_members_as_percent_of_their_mean_size": 2.1}}}]}